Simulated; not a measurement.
{"formula": "Ca4Cu3Al", "space_group": "Pmm2", "property": "orbital make-up of the electronic states", "method": {"name": "r²SCAN, with Löwdin's projections of the states", "program": "our DFT code", "known_error": "In our tests on 61 crystals, our DFT code and VASP agreed within 0.05 eV on a centre and 1 point on a share nine times in ten, but another choice of orbitals often changes a share by 10 to 60% of itself, and typically moves a centre by 0.1 eV, or by 0.3 for an early metal's d and 0.7 for a metal's p."}, "notes": ["Our DFT code projects the states on free atoms' orbitals, made orthogonal by Löwdin's method, and our own script averages over energy, so counts and shares are approximate.", "A shell's centre is the mean energy of the middle 80% of its filled states, over all its element's atoms, and its marks are the means around their 10% and 90% points. Its count includes its share of the bonds, so a formally empty shell has one too.", "Energies are from the Fermi level, and states are counted down to −12 eV, or −17 for Al 3p. A shell may have gaps between its marks, so its centre is a mean and needn't be a level. Weight in a distant band can pull a mark far out, and the centre too.", "Densities of states are of both spins, and are converged to about 5%, except beside narrow peaks and in dips. Those at the Fermi level are averaged over about 0.1 eV, so beside a steep edge they take in its tail.", "The rest of the states lies in shells that aren't named, such as most elements' outer s, or in no orbital, as between the atoms. Most metals' empty p shells aren't projected on, so their neighbours' counts and shares take in part of that weight.", "The empty d shell of Ca is projected on for the shares, and not for the counts.", "The d shell of Ca is wide enough to take in part of the neighbours' states, so its weight at the Fermi level can be too high."], "values": {"filled_shells": {"Cu 3d": {"electrons_per_atom": 9.8, "centre_eV": -3.05, "lower_mark_eV": -3.5, "upper_mark_eV": -2.4}, "Al 3p": {"electrons_per_atom": 3.1, "centre_eV": -1.75, "lower_mark_eV": -3.8, "upper_mark_eV": -0.3}}, "states_at_the_fermi_level_per_eV_per_atom": 0.62, "mean_states_per_eV_per_atom_in_ranges_from_the_fermi_level": {"−1.5 to 0 eV": 0.46, "−0.3 to 0 eV": 0.61, "0 to 0.3 eV": 0.67, "0 to 1.5 eV": 0.79}, "shares_at_the_fermi_level_percent": {"Ca 3d": 42, "Al 3p": 18, "Cu 3d": 4, "the rest": 36}, "states_at_the_fermi_level_per_eV_per_atom_of_its_element": {"Ca 3d": 0.51, "Cu 3d": 0.068, "Al 3p": 0.9}}, "structure": {"cell": {"a": 4.261, "b": 4.264, "c": 10.953}, "sites": [["Ca", "1a", 0, 0, 0], ["Ca", "1b", 0, 0.5, 0.301], ["Ca", "1c", 0.5, 0, 0.5085], ["Ca", "1d", 0.5, 0.5, 0.7839], ["Cu", "1a", 0, 0, 0.7003], ["Cu", "1b", 0, 0.5, 0.5919], ["Cu", "1c", 0.5, 0, 0.2069], ["Al", "1d", 0.5, 0.5, 0.0922]], "relaxed_in": "r²SCAN", "starting_structure": "a calculated one from the Alexandria database"}, "ground_state": {"method": "r²SCAN", "program": "our DFT code", "energy_above_hull_meV_per_atom": 55, "magnetic_order": "none"}, "notes_on_the_results": {"notes": ["Within 1.5 eV of the Fermi level the density of states, per eV and atom and averaged over about 0.1 eV, is highest (1.08) at the upper end of that range. Within 1.5 eV of the Fermi level it is lowest (0.29) at the lower end of that range."]}, "run_times": {"this_property": ["Our DFT code, r²SCAN single point with density of states, 2 runs (8 atoms, 256 k-points, 1,536-point k-mesh for the density of states): 51 to 56 s each on 16 vCPUs (AMD EPYC).", "Of these, the runs added for the analysis of the shells (methods run: r²SCAN) used 14 vCPU-minutes.", "Of these, the runs added for the analysis of the Fermi level (methods run: r²SCAN) used 15 vCPU-minutes.", "A calculation may also rest on runs that weren't added for it."]}}